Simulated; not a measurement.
{"formula": "NaGeOsO5", "space_group": "C2/c", "property": "relaxed structure and formation energy", "method": {"name": "r²SCAN", "program": "dft", "known_error": "On oxides and halides in our tests, it missed measured formation enthalpies by 0.07 eV per atom and volumes by 1% on average. Its competing phases and elements may have used any of our builds. Put on one zero, their energies agreed within 0.13 meV per atom in nine of ten, but about one magnetic run in fifty ended in another state."}, "notes": ["A learned potential took the relaxation's first steps, and DFT finished it. No distortion of lower symmetry was looked for, except any that an order of spins or orbitals brings, so the crystal may be unstable against one.", "The values with spin–orbit coupling rest on a further run, with no atom moved and the spins started along c. All the others leave it out.", "The hull is built from a list of measured and predicted phases of these elements, in the same method. Most of those were relaxed by a learned potential and then loosely by DFT, which in a few left the potential's cell as it was.", "In our tests the cohesive energies of 22 transition metals missed by 0.4 eV per atom on average, and a compound carries its elements' errors in proportion.", "A label such as O1 counts that element's sites, in the structure's order.", "Our list of phases has no other structure of this formula, so none was compared.", "Its gap is called direct or indirect in the zone of the magnetic cell, which is twice as large as the crystal's primitive cell and folds its bands.", "With spin–orbit coupling a gap in r²SCAN is usually too narrow, so it needn't be nearer the real one than the gap without.", "The magnetic orders were compared without spin–orbit coupling, which is strong on Os, and can change which is lowest.", "r²SCAN can choose the wrong magnetic order, or give one to a crystal that really has none."], "caution": "Some of these results are doubtful; see the notes after them.", "values": {"formation_energy_eV_per_atom": -1.587, "energy_above_hull_meV_per_atom": 0, "cohesive_energy_eV_per_atom": 5.0, "band_gap_eV": 1.1, "gap_is_direct": false, "least_direct_gap_eV": 1.13, "density_g_per_cm3": 6.27, "volume_Å3_per_atom": 12.12, "magnetic_order": "antiferromagnetic", "kind_of_order_is_decided_in_this_method": true, "net_moment_μB_per_formula_unit": 0.0, "formation_energy_with_spin_orbit_eV_per_atom": -1.589, "band_gap_with_spin_orbit_eV": 0.91, "dimensions_of_bonding": 3, "is_polar": false, "nearest_neighbours_Å": {"Ge–O": 1.75, "Os–O": 1.89, "Na–O": 2.37}, "neighbours": {"Na": "7 O at 2.37 to 2.64 Å", "Ge": "4 O (2 at 1.75 and 2 at 1.76 Å) [GeO₄ tetrahedron, angles 103 to 114°]", "Os": "6 O (2 at 1.89, 2 at 1.97 and 2 at 1.98 Å) [OsO₆ octahedron, angles 86 to 94°]", "O1": "2 Os at 1.89 Å (146° apart) and 1 Na at 2.37 Å", "O2": "1 Ge at 1.76 Å, 1 Os at 1.98 Å (Ge–O–Os 124°) and 2 Na at 2.39 and 2.64 Å", "O3": "1 Ge at 1.75 Å, 1 Os at 1.97 Å (Ge–O–Os 139°) and 1 Na at 2.49 Å"}, "shortest_distances_of_other_pairs_Å": {"Na–Ge": 3.17, "Ge–Os": 3.3, "Na–Os": 3.41, "Os–Os": 3.61, "Ge–Ge": 3.9}, "lowest_mixture_of_other_formulas": [{"formula": "NaOsO3", "space_group": "P2_1/m", "share_of_atoms": 0.625, "formation_energy_eV_per_atom": -1.445, "structure_is_from": "our own calculations"}, {"formula": "GeO2", "space_group": "P4_2/mnm", "share_of_atoms": 0.375, "formation_energy_eV_per_atom": -1.818, "structure_is_from": "the Materials Project"}], "energy_above_that_mixture_meV_per_atom": -2}, "structure": {"cell": {"a": 6.694, "b": 8.849, "c": 7.222, "beta": 114.99}, "sites": [["Na", "4e", 0, 0.3298, 0.25], ["Ge", "4e", 0, 0.6879, 0.25], ["Os", "4a", 0, 0, 0], ["O", "4e", 0, 0.0616, 0.25], ["O", "8f", 0.109, 0.2035, 0.6109], ["O", "8f", 0.1939, 0.4358, 0.9231]], "relaxed_in": "r²SCAN", "before_relaxation": {"source": "a calculated one from the Alexandria database", "space_group": "C2/c", "cell": {"a": 6.814, "b": 8.987, "c": 7.293, "beta": 115.05}, "sites": [["Na", "4e", 0, 0.3284, 0.25], ["Ge", "4e", 0, 0.6881, 0.25], ["Os", "4a", 0, 0, 0], ["O", "4e", 0, 0.0466, 0.25], ["O", "8f", 0.1041, 0.2073, 0.6032], ["O", "8f", 0.1936, 0.4388, 0.917]]}}, "notes_on_the_results": {"notes": ["Through its 7 O, Na shares edges with 2 Na, 1 Ge and 4 Os, and corners with 4 Ge. Through its 4 O, Ge shares an edge with 1 Na, and corners with 4 Na and 4 Os. Through its 6 O, Os shares edges with 4 Na, and corners with 4 Ge and 2 Os (Os–O–Os 146°).", "The formation energy is relative to bcc Na, diamond Ge, hcp Os and O₂ molecules.", "Its band edges weren't searched for again with spin–orbit coupling, so its gap with that may be too wide.", "Without a U, the gap in r²SCAN of a compound with moments on an open d shell can be several times too narrow."]}, "run_times": {"relaxation_and_ground_state": ["The learned potential PET-MAD, first guess at the structure, which DFT may not use (16 atoms): 12 s on 4 vCPUs (AMD EPYC).", "r²SCAN single point, 2 runs (16 atoms): 9 s (96 k-points, light settings) and 30 s (48 k-points, spin-polarised) on 4 vCPUs (Intel Xeon).", "r²SCAN single point, 28 runs (spin-polarised): from 5 s (16 atoms, 128 k-points, light settings) to 50 s (16 atoms, 504 k-points) on 16 vCPUs, summing to 6.5 min.", "r²SCAN relaxation, 7 runs (spin-polarised): from 9 s (32 atoms, 24 k-points, 7 steps) to 71 s (16 atoms, 504 k-points, 5 steps) on 16 vCPUs, summing to 4.3 min.", "r²SCAN single point with band energies, 3 runs (32 atoms, spin-polarised): from 10 s (20 k-points, bands at 12 k-points) to 70 s (120 k-points, bands at 72 k-points) on 16 vCPUs, summing to 96 s.", "r²SCAN+SOC single point with band energies (32 atoms, 20 k-points, bands at 12 k-points): 57 s on 16 vCPUs (Intel Xeon).", "Together these used 3.6 vCPU-hours."]}}